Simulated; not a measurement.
{"formula": "C4H4O2N2", "space_group": "P2_1/c", "property": "Bader charges", "method": {"name": "r²SCAN+rVV10, with Bader's analysis of the density", "program": "our DFT code", "known_error": "In our tests on over 100 crystals, our DFT code's and VASP's mean charges of an element differed by 0.01 e in the median, and by about 0.3 e at most, in perchlorates, where our DFT code's match a calculation with all the electrons."}, "notes": ["A Bader charge is not an oxidation state: in a salt it's usually smaller, and in an alloy it also counts how the atoms share the space.", "Our own script averages the atoms' charges, and gives any maximum of the density on a bond between two like atoms of a non-metal or metalloid to those atoms.", "The remaining notes are on the crystal's structure and ground state.", "In a crystal of molecules, the gap in r²SCAN+rVV10 was typically 35 to 45% narrower than by G₀W₀ in our tests."], "structure": {"cell": {"a": 3.682, "b": 11.056, "c": 5.42, "beta": 92.35}, "sites": [["C", "4e", 0.0829, 0.1153, 0.4394], ["C", "4e", 0.13, 0.5461, 0.2177], ["H", "4e", 0.1637, 0.2073, 0.3974], ["H", "4e", 0.2469, 0.579, 0.392], ["O", "4e", 0.4181, 0.1349, 0.8052], ["N", "4e", 0.2154, 0.0697, 0.6582]], "relaxed_in": "r²SCAN+rVV10", "starting_structure": "a measured one from the Crystallography Open Database"}, "values": {"mean_charges_e": {"C": 0.44, "H": 0.21, "O": -0.61, "N": -0.69}, "mean_basin_volumes_Å3": {"C": 9.8, "H": 4.9, "O": 16.8, "N": 8.8}}, "ground_state": {"method": "r²SCAN+rVV10", "program": "our DFT code", "energy_above_hull_meV_per_atom": 534, "magnetic_order": "none"}, "notes_on_the_results": {"notes": ["The remaining notes are on the crystal's structure and ground state.", "Another structure of this formula, a measured one (COD 2233232) in space group Pna2_1, made of separate C₄H₄O₂N₂ molecules whose atoms are bonded differently, lies 386 meV per atom below the crystal."]}, "run_times": {"this_property": ["Our DFT code, r²SCAN+rVV10 single point with Bader charges (24 atoms, 180 k-points): 14 s on 16 vCPUs (AMD EPYC)."]}}